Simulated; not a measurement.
{"property": "hyperfine couplings of a paramagnetic defect, as ESR and ENDOR would see them", "host": "α-Al₂O₃", "formula": "Al2O3", "defect": "As on a site of Al", "symbol": "As_Al", "charge": -1, "spin_S": "1/2", "method": "Every coupling is calculated by DFT, and not measured, in the plane-wave PAW program VASP 6.6.1 (a patched build), with the tensors as in Szász, Hornos, Marsman and Gali (Phys. Rev. B 88, 075202). Each is under its method's name: the screened hybrid HSE06; DD-PBE0, an unscreened hybrid with a share of 1/ε∞ = 0.322 of exact exchange (with ε∞ from r²SCAN in our DFT code); the meta-GGA r²SCAN; or the GGA PBEsol. With less exact exchange a trapped carrier tends to spread further. The cell has 190 sites, on r²SCAN's lattice from our DFT code, with the Γ point alone, a cutoff of 400 eV and the PAW files Al_GW, As_GW and O. The starting structure and the spin came from an earlier search over sites, shapes and spins, in r²SCAN and HSE06 in our DFT code. HSE06 relaxed it at that spin, aiming at forces under 0.05 eV/Å. Each method was then made self-consistent at that one structure and spin, from HSE06's orbitals. The contact term includes VASP's perturbative term for the core's polarisation at O, which VASP finds with a GGA's potential in every method. It leaves out the frozen core's polarisation at Al and As. The calculation is scalar-relativistic, with no spin–orbit coupling, and so has no g shift and no orbital term. It has no vibrations either. Nuclear spins, moments and abundances are from EasySpin's table, after Stone (IAEA INDC(NDS)-0658 and 0650).", "lab_check": "For nuclei other than transition-metal guests' own, the method passed its check against 73 measured couplings of 45 centres: HSE06's median error in a coupling's size was 7%, with 65 within 30%. DD-PBE0's was 7%, r²SCAN's 10% and PBEsol's 19%. HSE06's median error in 16 measured quadrupole couplings' sizes was 8%, and 58 of 71 centres had the point group of their source's model. Signs weren't checked, and many of the measured values were read from abstracts or from others' tables. Another 8 measured centres have no finished calculation.", "known_error": "In tests in HSE06 on a few centres, the largest coupling of the atom with the most spin changed by up to 7% in a cell twice as large (5 centres, in SiC, AlN, Si₃N₄ and HfO₂), by up to 3% with a higher cutoff and finer grids (9 centres), and by under 1% when relaxed further (10). In the first two of those tests, weaker couplings changed by up to 11% and 6%. All of those were at the Γ point. For five more centres in smaller cells of InGaZnO₄, In₂O₃ and ZnO, three of them at a mean-value point, the higher cutoff and finer grids changed none by over 4%. In narrower gaps the spin reaches further, and the errors are larger: for Se⁺ in Si, in PBEsol, 512 sites on a mesh changed the nearest Si's coupling by about 20%, and a weaker one by over a factor of two. Each PAW file was tested on a few small radicals or free ions, against all-electron X2C in PySCF in the same functional, with the coupling's operator by our own code. Each isotope below has VASP's error in a for the worst test with s-like spin, and for the worst with pure p or d spin, whose a comes from polarisation alone, where there was such a test. Those errors are percentages of the all-electron HSE06 value, and a positive one lies on the side away from zero. With p or d spin, much of r²SCAN's and PBEsol's difference from HSE06 in a is this error in the core's treatment, so b and the atoms' spins compare the functionals more fairly. The field gradients weren't tested in that way. Quadrupole couplings of B, Zn, Ga, Ge and In may be somewhat off. Searching 47 defects again, with three times the random moves, found a state that was over 0.1 eV lower at 5 of their 154 stable charges (3%), all in oxides.", "definitions": "Couplings are for H = S·A·I, with the state's whole spin S, and include the sign of the isotope's magnetic moment. The isotropic part a is the contact term. The axial part b is half of the dipolar principal value of largest size, so an axial tensor has a + 2b along its axis and a − b across it. At g = 2, 28.0 MHz splits a line by 1 mT. Vzz is the electric field gradient's principal value of largest size, and η is |Vxx − Vyy|/|Vzz|. In the methods other than HSE06, b and Vzz are from the principal values whose axes lie nearest to HSE06's. An atom's spin is the net spin, in electrons, of all the space that is nearer to it than to any other atom, so a vacancy's is shared among its neighbours. The parts by angular momentum are those within its PAW sphere, which misses much of a diffuse orbital and can take in some of a neighbour's. Places are in Å from the defect's middle. They and the axes are in the Cartesian frame of the primitive cell below. A small v is a vacancy.", "notes": ["The quadrupole coupling of Al may be somewhat too small, through its PAW file."], "structure_in_HSE06": {"in_words": "One As lies 0.62 Å from a 6-fold site of Al, with 3 O at 1.98 Å.", "atoms_as_element_x_y_z_spin": ["As 0.00 0.00 0.00 0.65", "O 1.07 -1.64 0.23 0.03", "O 0.88 1.75 0.23 0.03", "O -1.96 -0.11 0.23 0.03", "O -0.76 1.38 -2.06 0.04", "O 1.57 -0.04 -2.06 0.04", "O -0.82 -1.34 -2.06 0.04"]}, "spin_on_all_atoms_by_element": {"HSE06": {"Al": 0.02, "As": 0.65, "O": 0.33}, "DD-PBE0": {"Al": 0.02, "As": 0.66, "O": 0.33}, "r²SCAN": {"Al": 0.02, "As": 0.64, "O": 0.34}, "PBEsol": {"Al": 0.03, "As": 0.61, "O": 0.36}}, "isotopes": {"⁷⁵As": {"I": "3/2", "γ/2π_MHz/T": 7.315, "Q_barn": 0.314, "natural_abundance_percent": 100.0, "tests_on_radicals": {"with s-like spin": {"all_electron_a_in_HSE06_MHz": 1127, "VASP's_error_percent": {"HSE06": 2, "r²SCAN": -3, "PBEsol": 3}}, "with pure p spin": {"all_electron_a_in_HSE06_MHz": -25.0, "VASP's_error_percent": {"HSE06": 43, "r²SCAN": 218, "PBEsol": -30}}, "VASP's_error_in_b_in_HSE06_percent": 1}}, "¹⁷O": {"I": "5/2", "γ/2π_MHz/T": -5.774, "Q_barn": -0.0256, "natural_abundance_percent": 0.038, "tests_on_radicals": {"with s-like spin": {"all_electron_a_in_HSE06_MHz": -275, "VASP's_error_percent": {"HSE06": 3, "r²SCAN": 15, "PBEsol": 6}}, "with pure p spin": {"all_electron_a_in_HSE06_MHz": -58.8, "VASP's_error_percent": {"HSE06": 5, "r²SCAN": 69, "PBEsol": 19}}, "VASP's_error_in_b_in_HSE06_percent": 2}}, "²⁷Al": {"I": "5/2", "γ/2π_MHz/T": 11.103, "Q_barn": 0.1466, "natural_abundance_percent": 100.0, "tests_on_radicals": {"with s-like spin": {"all_electron_a_in_HSE06_MHz": 640, "VASP's_error_percent": {"HSE06": -1, "r²SCAN": -5, "PBEsol": 0}}, "with pure p spin": {"all_electron_a_in_HSE06_MHz": -118, "VASP's_error_percent": {"HSE06": 4, "r²SCAN": 11, "PBEsol": -4}}, "VASP's_error_in_b_in_HSE06_percent": 0}}}, "about_the_shells": "No symmetry was imposed on the runs. The approximate point group has those of the crystal's operations that keep the nearby atoms within 0.07 Å (0.2 Å in a flexible network, if its bonds match), and the main spins and their couplings within 15%, in HSE06 or on a mesh if one was run. Spins and tensors are averaged over it, since the supercell and its k-point often have less symmetry than the defect. Where they split like nuclei by more than that, the group found is too low. A shell is the nuclei of one element that lie about as far from the defect's middle and whose principal values match within about 5% of the largest, by symmetry or by chance. Its values are their mean, and its place, neighbours and axis are those of one of them. Only the defect's own atoms, those with the most spin and the most strongly coupled are given, and none that lies nearly as close to the defect's image in the next cell. The values are for one frozen structure, whose spin can be gathered on fewer atoms than ESR finds. A real centre that hops or tunnels between like distortions shows their average, and one on another of the host's sites may differ.", "approximate_point_group": "C3", "shells": [{"nucleus": "⁷⁵As", "count": 1, "role": "the defect's own and the one with the most spin in HSE06", "place_Å": "0.00 0.00 0.00", "neighbours": "3 O at 1.98 Å", "spin_on_each_atom": {"HSE06": 0.648, "DD-PBE0": 0.655, "r²SCAN": 0.64, "PBEsol": 0.606}, "spin_in_its_sphere_in_HSE06": {"s": -0.004, "p": 0.448, "d": 0.009}, "isotropic_a_MHz": {"HSE06": -339, "DD-PBE0": -371, "r²SCAN": -374, "PBEsol": -195}, "axial_b_MHz": {"HSE06": 333, "DD-PBE0": 338, "r²SCAN": 333, "PBEsol": 309}, "principal_values_in_HSE06_MHz": [-672, -672, 328], "axis_of_b_in_HSE06": "0.00 0.00 1.00", "quadrupole_coupling_eQVzz/h_MHz": {"HSE06": -384, "DD-PBE0": -392, "r²SCAN": -376, "PBEsol": -348}, "η_in_HSE06": 0.0}, {"nucleus": "¹⁷O", "count": 3, "place_Å": "-0.76 1.38 -2.06", "from_the_nearest_atom_with_the_most_spin_Å": 2.59, "neighbours": "3 Al at 1.79 to 1.89 Å", "spin_on_each_atom": {"HSE06": 0.042, "DD-PBE0": 0.042, "r²SCAN": 0.043, "PBEsol": 0.045}, "spin_in_its_sphere_in_HSE06": {"s": 0.003, "p": 0.027}, "isotropic_a_MHz": {"HSE06": -28.9, "DD-PBE0": -29.6, "r²SCAN": -31.6, "PBEsol": -27.0}, "core's_part_of_a_in_HSE06_MHz": 4.29, "axial_b_MHz": {"HSE06": -5.89, "DD-PBE0": -5.85, "r²SCAN": -6.23, "PBEsol": -6.08}, "principal_values_in_HSE06_MHz": [-40.7, -23.1, -23.0], "axis_of_b_in_HSE06": "0.22 -0.61 0.76", "quadrupole_coupling_eQVzz/h_MHz": {"HSE06": 2.9, "DD-PBE0": 2.94, "r²SCAN": 2.74, "PBEsol": 2.61}, "η_in_HSE06": 0.72}, {"nucleus": "¹⁷O", "count": 3, "place_Å": "-0.93 1.40 2.37", "from_the_nearest_atom_with_the_most_spin_Å": 2.9, "neighbours": "4 Al at 1.87 to 1.99 Å", "spin_on_each_atom": {"HSE06": 0.035, "DD-PBE0": 0.035, "r²SCAN": 0.036, "PBEsol": 0.037}, "spin_in_its_sphere_in_HSE06": {"s": 0.002, "p": 0.015}, "isotropic_a_MHz": {"HSE06": -21.0, "DD-PBE0": -20.9, "r²SCAN": -23.5, "PBEsol": -22.6}, "core's_part_of_a_in_HSE06_MHz": 2.46, "axial_b_MHz": {"HSE06": -3.65, "DD-PBE0": -3.67, "r²SCAN": -3.97, "PBEsol": -3.65}, "principal_values_in_HSE06_MHz": [-28.3, -17.3, -17.3], "axis_of_b_in_HSE06": "-0.36 0.67 0.65", "quadrupole_coupling_eQVzz/h_MHz": {"HSE06": 2.27, "DD-PBE0": 2.27, "r²SCAN": 2.19, "PBEsol": 2.12}, "η_in_HSE06": 0.41}, {"nucleus": "¹⁷O", "count": 3, "place_Å": "-1.96 -0.11 0.23", "from_the_nearest_atom_with_the_most_spin_Å": 1.98, "neighbours": "3 Al at 1.82 to 1.92 Å and 1 As at 1.98 Å", "spin_on_each_atom": {"HSE06": 0.029, "DD-PBE0": 0.029, "r²SCAN": 0.03, "PBEsol": 0.032}, "spin_in_its_sphere_in_HSE06": {"p": 0.012}, "isotropic_a_MHz": {"HSE06": 3.41, "DD-PBE0": 3.85, "r²SCAN": 0.51, "PBEsol": 1.47}, "core's_part_of_a_in_HSE06_MHz": 2.46, "axial_b_MHz": {"HSE06": -4.93, "DD-PBE0": -4.97, "r²SCAN": -5.01, "PBEsol": -4.71}, "principal_values_in_HSE06_MHz": [9.36, 7.33, -6.45], "axis_of_b_in_HSE06": "0.50 0.00 0.87", "quadrupole_coupling_eQVzz/h_MHz": {"HSE06": 1.71, "DD-PBE0": 1.71, "r²SCAN": 1.69, "PBEsol": 1.62}, "η_in_HSE06": 0.86}, {"nucleus": "²⁷Al", "count": 1, "place_Å": "0.00 0.00 3.19", "from_the_nearest_atom_with_the_most_spin_Å": 3.19, "neighbours": "6 O at 1.87 to 1.98 Å", "spin_on_each_atom": {"HSE06": 0.01, "DD-PBE0": 0.01, "r²SCAN": 0.009, "PBEsol": 0.012}, "spin_in_its_sphere_in_HSE06": {"s": -0.001, "p": -0.001, "d": 0.001}, "isotropic_a_MHz": {"HSE06": -6.67, "DD-PBE0": -7.0, "r²SCAN": -7.08, "PBEsol": -3.82}, "axial_b_MHz": {"HSE06": 0.96, "DD-PBE0": 0.93, "r²SCAN": 0.89, "PBEsol": 1.12}, "principal_values_in_HSE06_MHz": [-7.63, -7.63, -4.75], "axis_of_b_in_HSE06": "0.00 0.00 1.00", "quadrupole_coupling_eQVzz/h_MHz": {"HSE06": 2.32, "DD-PBE0": 2.36, "r²SCAN": 2.23, "PBEsol": 2.16}, "η_in_HSE06": 0.0}, {"nucleus": "²⁷Al", "count": 3, "place_Å": "0.01 -2.75 3.72", "from_the_nearest_atom_with_the_most_spin_Å": 4.63, "neighbours": "6 O at 1.85 to 1.99 Å", "spin_on_each_atom": {"HSE06": 0.001, "DD-PBE0": 0.001, "r²SCAN": 0.001, "PBEsol": 0.002}, "spin_in_its_sphere_in_HSE06": {"p": 0.001}, "isotropic_a_MHz": {"HSE06": 2.98, "DD-PBE0": 2.68, "r²SCAN": 3.4, "PBEsol": 4.62}, "axial_b_MHz": {"HSE06": 0.4, "DD-PBE0": 0.39, "r²SCAN": 0.42, "PBEsol": 0.45}, "principal_values_in_HSE06_MHz": [3.79, 2.64, 2.51], "axis_of_b_in_HSE06": "0.37 -0.64 0.67", "quadrupole_coupling_eQVzz/h_MHz": {"HSE06": 2.55, "DD-PBE0": 2.58, "r²SCAN": 2.41, "PBEsol": 2.4}, "η_in_HSE06": 0.37}, {"nucleus": "²⁷Al", "count": 3, "place_Å": "-2.38 1.38 -2.81", "from_the_nearest_atom_with_the_most_spin_Å": 3.94, "neighbours": "6 O at 1.79 to 1.99 Å", "spin_on_each_atom": {"HSE06": 0.001, "DD-PBE0": 0.001, "r²SCAN": 0.001, "PBEsol": 0.001}, "isotropic_a_MHz": {"HSE06": 1.83, "DD-PBE0": 1.66, "r²SCAN": 1.94, "PBEsol": 2.47}, "axial_b_MHz": {"HSE06": 0.39, "DD-PBE0": 0.38, "r²SCAN": 0.4, "PBEsol": 0.42}, "principal_values_in_HSE06_MHz": [2.61, 1.64, 1.24], "axis_of_b_in_HSE06": "0.92 0.04 0.38", "quadrupole_coupling_eQVzz/h_MHz": {"HSE06": -5.55, "DD-PBE0": -5.6, "r²SCAN": -5.34, "PBEsol": -5.33}, "η_in_HSE06": 0.54}, {"nucleus": "²⁷Al", "count": 1, "place_Å": "0.00 0.00 -3.11", "from_the_nearest_atom_with_the_most_spin_Å": 3.11, "neighbours": "6 O at 1.89 to 1.95 Å", "spin_on_each_atom": {"HSE06": -0.001, "DD-PBE0": -0.001, "r²SCAN": -0.001, "PBEsol": 0.0}, "spin_in_its_sphere_in_HSE06": {"p": -0.001, "d": -0.001}, "isotropic_a_MHz": {"HSE06": -2.01, "DD-PBE0": -2.03, "r²SCAN": -2.34, "PBEsol": -1.86}, "axial_b_MHz": {"HSE06": 0.58, "DD-PBE0": 0.58, "r²SCAN": 0.56, "PBEsol": 0.6}, "principal_values_in_HSE06_MHz": [-2.58, -2.58, -0.86], "axis_of_b_in_HSE06": "0.00 0.00 1.00", "quadrupole_coupling_eQVzz/h_MHz": {"HSE06": 1.9, "DD-PBE0": 1.91, "r²SCAN": 1.76, "PBEsol": 1.84}, "η_in_HSE06": 0.0}], "agreement_between_methods": {"about": "Each is against HSE06. The overlap is 1 − Σ|s − s′|/Σ(|s| + |s′|) over all atoms, and is 1 where their spins are the same. The counts and the mean are over the shells above that have a principal value of 5 MHz or more in HSE06, and the mean is of the changes' sizes, in the principal value whose axis lies nearest to that of HSE06's largest.", "DD-PBE0": {"overlap_of_the_atoms'_spins": 0.99, "shells_with_the_same_sign_of_a": "5 of 5", "same_strongest_shell": true, "mean_change_in_the_largest_principal_value_percent": 3}, "r²SCAN": {"overlap_of_the_atoms'_spins": 0.99, "shells_with_the_same_sign_of_a": "5 of 5", "same_strongest_shell": true, "mean_change_in_the_largest_principal_value_percent": 12}, "PBEsol": {"overlap_of_the_atoms'_spins": 0.96, "shells_with_the_same_sign_of_a": "5 of 5", "same_strongest_shell": true, "mean_change_in_the_largest_principal_value_percent": 20}}, "host_crystal": {"space_group": "R-3c", "primitive_cell_Å": ["-4.7596 0.0000 0.0000", "2.3798 -4.1219 0.0000", "-2.3798 1.3740 4.3321"], "supercell_matrix": [[-2, -3, -1], [0, 2, -1], [3, 0, -1]], "nearest_image_Å": 12.7}, "run_times": ["a rough start in PBEsol or PBEsol+U, an HSE06 relaxation, and the couplings in HSE06 and then in the three other methods, in VASP (190 atoms): 2,597 s on 16 vCPUs (AMD EPYC)."]}